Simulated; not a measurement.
{"series": "Permittivity and gap: Ruddlesden–Popper A₃Ti₂O₇, stress-free", "what_changes": "A", "about": "These values are gathered from the members' own records, and the series may have further members that aren't given here. A pair of members is compared in the methods that have both. The methods disagree on it if two put it in opposite orders, each by more than any stated margin, and it's otherwise too close to tell if one is within that margin. Signs are counted likewise. A percentage is null where the mean size is within the margin. Agreement between methods doesn't show that they're right.", "quantities": [{"quantity": "1000 over the mean static permittivity", "methods_and_checks": ["DFT in VASP at 0 K, in small ordered cells, from structures that the learned potential PET-MAD proposed. Each functional has its own relaxations. A ferroelectric cell's permittivity is that of one frozen domain. So a dopant or strain that makes it more polar can lower it here, and yet raise it at room temperature, by bringing the Curie point nearer. No such permittivity has a check against measurements. Of the checks against measurements that bear on such cells, r²SCAN+rVV10 passed 2 and missed 2, as the members' records say."], "members": [{"member": "Ba", "note": "By formal charges, its ions' shifts give a polarisation in µC/cm² of 13.1 in r²SCAN+rVV10, 12.5 in PBEsol and 6 in the LDA. Its own record lists a doubt.", "r²SCAN+rVV10": 21.1, "PBEsol": 17.7, "LDA": 5.6}, {"member": "Ca", "note": "By formal charges, its ions' shifts give a polarisation in µC/cm² of 11.2 in r²SCAN+rVV10, 14.5 in PBEsol and 12.8 in the LDA. Its own record lists a doubt.", "r²SCAN+rVV10": 14.0, "PBEsol": 14.4, "LDA": 17.1}, {"member": "Sr", "r²SCAN+rVV10": 9.9, "PBEsol": 7.2, "LDA": 11.2}], "agreement": {"margin": 0.4, "all methods": {"on_each_member's_sign": {"agree": 3, "disagree": 0}, "on_each_pair's_order": {"agree": 1, "disagree": 2}}, "PBEsol against r²SCAN+rVV10": {"on_each_member's_sign": {"agree": 3, "disagree": 0}, "on_each_pair's_order": {"agree": 3, "disagree": 0}, "mean_difference": -1.9, "mean_absolute_difference_as_percent_of_the_mean_size": 14.4, "mean_absolute_difference_in_changes_between_members_as_percent_of_their_mean_size": 33.9}, "LDA against r²SCAN+rVV10": {"on_each_member's_sign": {"agree": 3, "disagree": 0}, "on_each_pair's_order": {"agree": 1, "disagree": 2}, "mean_difference": -3.7, "mean_absolute_difference_as_percent_of_the_mean_size": 44.2, "mean_absolute_difference_in_changes_between_members_as_percent_of_their_mean_size": 166.1}}}, {"quantity": "the permittivity between fields of ±1 MV/cm along the most polarisable axis", "methods_and_checks": ["DFT in VASP at 0 K, in small ordered cells, from structures that the learned potential PET-MAD proposed. Each functional has its own relaxations. Of the checks against measurements that bear on such cells, r²SCAN+rVV10 passed none and missed 1, as the members' records say."], "members": [{"member": "Ba", "note": "The field switches it in every functional. Its own record lists a doubt.", "r²SCAN+rVV10": 215.0, "PBEsol": 213.0, "LDA": 177.0}, {"member": "Ca", "note": "Its own record lists a doubt.", "r²SCAN+rVV10": 94.3, "PBEsol": 101.0, "LDA": 76.1}, {"member": "Sr", "r²SCAN+rVV10": 113.0, "PBEsol": 136.0, "LDA": 106.0}], "agreement": {"margin": 5.3, "all methods": {"on_each_member's_sign": {"agree": 3, "disagree": 0}, "on_each_pair's_order": {"agree": 3, "disagree": 0}}, "PBEsol against r²SCAN+rVV10": {"on_each_member's_sign": {"agree": 3, "disagree": 0}, "on_each_pair's_order": {"agree": 3, "disagree": 0}, "mean_difference": 9.23, "mean_absolute_difference_as_percent_of_the_mean_size": 7.5, "mean_absolute_difference_in_changes_between_members_as_percent_of_their_mean_size": 20.7}, "LDA against r²SCAN+rVV10": {"on_each_member's_sign": {"agree": 3, "disagree": 0}, "on_each_pair's_order": {"agree": 3, "disagree": 0}, "mean_difference": -21.1, "mean_absolute_difference_as_percent_of_the_mean_size": 15.0, "mean_absolute_difference_in_changes_between_members_as_percent_of_their_mean_size": 25.7}}}, {"quantity": "the gap, in eV", "methods_and_checks": ["DFT in VASP at 0 K, in small ordered cells, from structures that the learned potential PET-MAD proposed. Each functional has its own relaxations, but for the hybrids and any G₀W₀, which are on the r²SCAN+rVV10 structures. Of the checks against measurements that bear on such cells, HSE06 passed 1 and missed none, as the members' records say."], "members": [{"member": "Ba", "note": "Its own record lists a doubt.", "r²SCAN+rVV10": 2.65, "PBEsol": 2.21, "LDA": 1.99, "HSE06": 3.78, "dielectric-dependent hybrid": 3.91}, {"member": "Ca", "note": "Its own record lists a doubt.", "r²SCAN+rVV10": 2.92, "PBEsol": 2.56, "LDA": 2.55, "HSE06": 4.11, "dielectric-dependent hybrid": 4.23}, {"member": "Sr", "r²SCAN+rVV10": 2.35, "PBEsol": 1.92, "LDA": 1.91, "HSE06": 3.47, "dielectric-dependent hybrid": 3.61}], "agreement": {"margin": 0.02, "all methods": {"on_each_member's_sign": {"agree": 3, "disagree": 0}, "on_each_pair's_order": {"agree": 3, "disagree": 0}}, "PBEsol against r²SCAN+rVV10": {"on_each_member's_sign": {"agree": 3, "disagree": 0}, "on_each_pair's_order": {"agree": 3, "disagree": 0}, "mean_difference": -0.41, "mean_absolute_difference_as_percent_of_the_mean_size": 15.5, "mean_absolute_difference_in_changes_between_members_as_percent_of_their_mean_size": 14.0}, "LDA against r²SCAN+rVV10": {"on_each_member's_sign": {"agree": 3, "disagree": 0}, "on_each_pair's_order": {"agree": 3, "disagree": 0}, "mean_difference": -0.49, "mean_absolute_difference_as_percent_of_the_mean_size": 18.6, "mean_absolute_difference_in_changes_between_members_as_percent_of_their_mean_size": 50.9}, "HSE06 against r²SCAN+rVV10": {"on_each_member's_sign": {"agree": 3, "disagree": 0}, "on_each_pair's_order": {"agree": 3, "disagree": 0}, "mean_difference": 1.15, "mean_absolute_difference_as_percent_of_the_mean_size": 43.4, "mean_absolute_difference_in_changes_between_members_as_percent_of_their_mean_size": 12.3}, "dielectric-dependent hybrid against r²SCAN+rVV10": {"on_each_member's_sign": {"agree": 3, "disagree": 0}, "on_each_pair's_order": {"agree": 3, "disagree": 0}, "mean_difference": 1.28, "mean_absolute_difference_as_percent_of_the_mean_size": 48.4, "mean_absolute_difference_in_changes_between_members_as_percent_of_their_mean_size": 8.8}}}]}